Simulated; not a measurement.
{"formula": "ZrCu2Al4", "space_group": "P2_1/m", "property": "orbital make-up of the electronic states", "method": {"name": "r²SCAN, with Löwdin's projections of the states", "program": "our DFT code", "known_error": "In our tests on 61 crystals, our DFT code and VASP agreed within 0.05 eV on a centre and 1 point on a share nine times in ten, but another choice of orbitals often changes a share by 10 to 60% of itself, and typically moves a centre by 0.1 eV, or by 0.3 for an early metal's d and 0.7 for a metal's p."}, "notes": ["Our DFT code projects the states on free atoms' orbitals, made orthogonal by Löwdin's method, and our own script averages over energy, so counts and shares are approximate.", "A shell's centre is the mean energy of the middle 80% of its filled states, over all its element's atoms, and its marks are the means around their 10% and 90% points. Its count includes its share of the bonds, so a formally empty shell has one too.", "Energies are from the Fermi level, and states are counted down to −12 eV, or −17 for Zr 4d and Al 3p. A shell may have gaps between its marks, so its centre is a mean and needn't be a level. Weight in a distant band can pull a mark far out, and the centre too.", "Densities of states are of both spins, and are converged to about 5%, except beside narrow peaks and in dips. Those at the Fermi level are averaged over about 0.1 eV, so beside a steep edge they take in its tail.", "The rest of the states lies in shells that aren't named, such as most elements' outer s, or in no orbital, as between the atoms. Most metals' empty p shells aren't projected on, so their neighbours' counts and shares take in part of that weight."], "structure": {"cell": {"a": 6.409, "b": 4.054, "c": 8.764, "beta": 109.63}, "sites": [["Zr", "2e", 0.143, 0.25, 0.2808], ["Cu", "2e", 0.7162, 0.25, 0.9188], ["Cu", "2e", 0.7207, 0.25, 0.4358], ["Al", "2e", 0.1006, 0.25, 0.6173], ["Al", "2e", 0.1156, 0.25, 0.9384], ["Al", "2e", 0.5132, 0.25, 0.6224], ["Al", "2e", 0.5561, 0.25, 0.1397]], "relaxed_in": "r²SCAN", "starting_structure": "a calculated one from the Alexandria database"}, "values": {"filled_shells": {"Zr 4d": {"electrons_per_atom": 3.4, "centre_eV": -2.45, "lower_mark_eV": -6.1, "upper_mark_eV": -0.5}, "Cu 3d": {"electrons_per_atom": 9.7, "centre_eV": -4.54, "lower_mark_eV": -5.4, "upper_mark_eV": -3.5}, "Al 3p": {"electrons_per_atom": 2.3, "centre_eV": -4.03, "lower_mark_eV": -8.1, "upper_mark_eV": -1.2}}, "states_at_the_fermi_level_per_eV_per_atom": 0.16, "mean_states_per_eV_per_atom_in_ranges_from_the_fermi_level": {"−1.5 to 0 eV": 0.3, "−0.3 to 0 eV": 0.18, "0 to 0.3 eV": 0.22, "0 to 1.5 eV": 0.4}, "shares_at_the_fermi_level_percent": {"Zr 4d": 42, "Al 3p": 38, "Cu 3d": 7, "the rest": 14}, "states_at_the_fermi_level_per_eV_per_atom_of_its_element": {"Zr 4d": 0.46, "Cu 3d": 0.038, "Al 3p": 0.11}}, "ground_state": {"method": "r²SCAN", "program": "our DFT code", "energy_above_hull_meV_per_atom": 57, "magnetic_order": "none"}, "notes_on_the_results": {"notes": ["Within 1.5 eV of the Fermi level the density of states, per eV and atom and averaged over about 0.1 eV, is highest (0.52) at +1.15 eV. Within 1.5 eV of the Fermi level it is lowest (0.16) at −0.05 eV."]}, "run_times": {"this_property": ["Our DFT code, r²SCAN single point with density of states (14 atoms, 270 k-points, 1,408-point k-mesh for the density of states): 34 s on 16 vCPUs (AMD EPYC)."]}}